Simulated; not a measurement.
{"formula": "MoCoB", "space_group": "Pnma", "property": "vacancy", "of": {"defect": "Mo vacancy", "ends_as": "Co on Mo's site beside a vacancy of Co", "charge": 0}, "method": {"name": "r²SCAN supercell, relaxed in a fixed cell", "program": "dft", "known_error": "In 25 pure metals the vacancy's energy was 0.3 eV from the measured one on average and up to 1.1 eV off; no alloy or metallic compound was checked, and of magnetic compounds only two oxides, whose O vacancies were 0.3 and 0.9 eV too high."}, "notes": ["Those differ slightly, which adds to the error of any difference between the runs, and can by itself fail a check.", "It is in a supercell of 72 atoms that repeats every 9.3 Å.", "In the compound the chemical potential of Mo is at most its element's, and wherever it is lower, the vacancy costs less by as much.", "The remaining notes are on the crystal's structure and ground state.", "r²SCAN puts the magnetic metals Cr, Fe and Co too low in energy beside many of their compounds, so one that has been made can seem unstable, most of all where that element is among its competing phases."], "caution": "Some of these results are doubtful; see the notes after them.", "structure": {"cell": {"a": 5.708, "b": 3.223, "c": 6.565}, "sites": [["Mo", "4c", 0.027, 0.25, 0.174], ["Co", "4c", 0.143, 0.25, 0.5577], ["B", "4c", 0.2732, 0.25, 0.8755]], "relaxed_in": "r²SCAN", "starting_structure": "a measured one from the Crystallography Open Database"}, "values": {"formation_energy_with_its_atom_put_in_its_element_eV": 3.6, "the_same_with_no_atom_moved_eV": 4.28, "element_as": "bcc Mo (space group Im-3m)", "change_of_net_moment_muB": null}, "ground_state": {"method": "r²SCAN", "program": "dft", "energy_above_hull_meV_per_atom": 5, "magnetic_order": "none"}, "notes_on_the_results": {"notes": ["Relaxing moves the nearest atoms: 5 B by 0.03 Å inwards on average; 6 Co by 0.01 to 2.54 Å inwards; 2 Mo by 0.01 Å inwards. One Co atom moves into the empty site and leaves its own, so the defect is an antisite beside a vacancy of Co. The distances that shorten by 0.4 Å or more, to under 3.6 Å, are 2 Co–Mo from 5.16 to 2.78 Å, 2 Co–Co from 3.86 to 2.53 Å, 1 Co–Co from 4.95 to 2.64 Å, 1 Co–Mo from 3.83 to 3.08 Å, 2 B–Co from 4.04 to 2.37 Å, 1 B–Co from 4.54 to 2.37 Å and 2 more, which may include new bonds.", "A learned potential (PET-OMat) gave DFT its first guess, and found no other low minimum by pushing the atoms around this vacancy. The potential also relaxed nearby atoms of other elements into the empty site. Only its lowest result was a further starting structure for DFT, with one Co moved in from 2.6 Å away. That led to the lowest form. A form with the site still empty could persist behind a barrier, which wasn't calculated. Such a search can miss a still lower form. Also relaxed: the same site from its first guess, 0.43 eV higher (its largest move is Co's 0.11 Å).", "It came out with a moment of 3.6 μB, which isn't settled, since r²SCAN gives false moments to some non-magnetic metals."]}, "run_times": {"this_property": ["The learned potential PET-OMat, relaxations of a supercell with a vacancy (71 atoms, 1 defect position): 44 s on 16 vCPUs (AMD EPYC).", "r²SCAN relaxation in a fixed cell, 2 runs (71 atoms, 24 k-points): 83 s (5 steps) and 6.2 min (spin-polarised, 7 steps) on 16 vCPUs (AMD EPYC).", "r²SCAN single point, 5 runs: from 48 s (12 atoms, 1,470 k-points) to 17 min (71 atoms, 245 k-points, spin-polarised) on 16 vCPUs (AMD EPYC), summing to 29 min.", "r²SCAN single point (12 atoms, 144 k-points): 13 s on 4 vCPUs (AMD EPYC).", "r²SCAN relaxation in a fixed cell, 3 runs (24 k-points): from 2.0 min (71 atoms, 5 steps) to 18 min (71 atoms, spin-polarised, 7 steps) on 16 vCPUs (Intel Xeon), summing to 23 min.", "r²SCAN single point, 2 runs (71 atoms, 24 k-points, spin-polarised): 2.5 to 7.9 min each on 16 vCPUs (Intel Xeon).", "r²SCAN single point (71 atoms, 245 k-points, spin-polarised): 8.4 min on 32 vCPUs (Intel Xeon).", "r²SCAN single point, with its SCF unconverged (71 atoms, 24 k-points, spin-polarised): 40 min on 16 vCPUs (Intel Xeon).", "r²SCAN single point (71 atoms, 24 k-points, spin-polarised): 48 min on 32 vCPUs (Intel Xeon).", "Together these used 59 vCPU-hours.", "Its runs, timed or not, include those on the perfect crystal, but not any shared ones behind its element's energy.", "Besides those, the learned potential PET-OMat, relaxations with an atom of another element moved into the empty site: 7 min on 16 vCPUs (AMD EPYC), for 64 vacancies at once."]}}